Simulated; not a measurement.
{"formula": "Ba2Pd4GaSb3", "space_group": "P-4m2", "property": "Bader charges", "method": {"name": "r²SCAN, with Bader's analysis of the density", "program": "our DFT code", "known_error": "In our tests on over 100 crystals, our DFT code's and VASP's mean charges of an element differed by 0.01 e in the median, and by about 0.3 e at most, in perchlorates, where our DFT code's match a calculation with all the electrons."}, "notes": ["Sites are numbered by element in the order of the structure's list, and are given only where an element's atoms differ by 0.05 e or more.", "A Bader charge is not an oxidation state: in a salt it's usually smaller, and in an alloy it also counts how the atoms share the space.", "Our own script averages the atoms' charges, and gives any maximum of the density on a bond between two like atoms of a non-metal or metalloid to those atoms.", "Electrons between the atoms, as in an electride, count as an atom's unless the density has a maximum there.", "The values leave out spin–orbit coupling."], "structure": {"cell": {"a": 4.704, "c": 10.718}, "sites": [["Ba", "2g", 0, 0.5, 0.2499], ["Pd", "1a", 0, 0, 0], ["Pd", "1b", 0.5, 0.5, 0], ["Pd", "2g", 0, 0.5, 0.6183], ["Ga", "1c", 0.5, 0.5, 0.5], ["Sb", "1d", 0, 0, 0.5], ["Sb", "2g", 0, 0.5, 0.8745]], "relaxed_in": "r²SCAN", "starting_structure": "a calculated one from the Alexandria database"}, "values": {"mean_charges_e": {"Ba": 1.28, "Pd": -0.64, "Ga": 0.23, "Sb": -0.09}, "charges_of_unlike_sites_e": {"Pd1": -0.51, "Pd2": -0.51, "Pd3": -0.76, "Sb1": -0.05, "Sb2": -0.1}, "mean_basin_volumes_Å3": {"Ba": 25.7, "Pd": 22.4, "Ga": 18.8, "Sb": 25.9}}, "ground_state": {"method": "r²SCAN", "program": "our DFT code", "energy_above_hull_meV_per_atom": 36, "magnetic_order": "none"}, "run_times": {"this_property": ["Our DFT code, r²SCAN single point with Bader charges (10 atoms, 384 k-points): 55 s on 4 vCPUs (AMD EPYC)."]}}